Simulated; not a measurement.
{"formula": "Ba2IrAl2", "space_group": "R-3m", "property": "magnetic ground state among collinear orders", "method": {"name": "r²SCAN", "program": "dft", "known_error": "On metals with no moment on V to Ni or in an f shell in our tests, it told rightly whether a magnet has a net moment or is an antiferromagnet in 4 of 7, gave moments to 7 of 18 that have no magnetic order, and made weak magnets' moments several times too large. Its competing phases and elements may have used any of our builds. Put on one zero, their energies agreed within 0.13 meV per atom in nine of ten, but about one magnetic run in fifty ended in another state."}, "notes": ["The moments are spins alone, and a site's is that within a sphere whose radius is about 0.4 of its atom's shortest bond.", "The values leave out spin–orbit coupling.", "r²SCAN can give a metal moments that are too large, or that the real one lacks, and can choose the wrong order."], "caution": "Some of these results are doubtful; see the notes after them.", "values": {"magnetic_order": "antiferromagnetic", "kind_of_order_is_decided_in_this_method": true, "net_moment_μB_per_formula_unit": 0.0, "site_moments_μB": {"Ba": [0.07, -0.07], "Ir": [0.04, -0.04]}, "list_of_orders": [{"order": "the ground state's order", "energy_meV_per_magnetic_atom": -27}, {"order": "parallel spins", "energy_meV_per_magnetic_atom": 0}, {"order": "no moments", "energy_meV_per_magnetic_atom": 43}]}, "structure": {"cell": {"a": 4.319, "c": 29.687}, "sites": [["Ba", "6c", 0, 0, 0.4326], ["Ir", "3a", 0, 0, 0], ["Al", "6c", 0, 0, 0.3167]], "relaxed_in": "r²SCAN", "starting_structure": "a calculated one from the Alexandria database"}, "ground_state": {"method": "r²SCAN", "program": "dft", "energy_above_hull_meV_per_atom": 26}, "notes_on_the_results": {"notes": ["By their coarse meshes of k-points, the list's energies can be several meV off.", "Spins are parallel out to 8.64 Å, and opposed in all of the Ir–Ir pairs at 10.20 Å and in all at 11.08 Å. The spins form alternating (001) layers, 9.9 Å apart.", "This is the lowest state found from five collinear starts. The list's distances and energies, per Ir, are from rougher runs with fewer k-points, on the structure relaxed from parallel spins. With the two compared states relaxed and with the full k-points, this state lies 51 meV per Ir below parallel spins. Most of the moment lies outside the spheres of the atoms that count as magnetic, so these energies aren't couplings between those atoms' spins."]}}